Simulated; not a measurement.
{"formula": "YTi2Ga4", "space_group": "I4/mmm", "property": "barrier to an atom's migration", "of": {"atom": "Ga", "mechanism": "interstitial", "path": "the easiest"}, "method": {"name": "r²SCAN in a supercell, on paths from nudged elastic bands in the learned potential PET-OMat", "program": "The DFT code, with UPET 0.3.1 and ASE 3.30 for the paths", "known_error": ""}, "notes": ["The barrier is the least energy, above the lowest form of one isolated interstitial, at which the hops that were found join into an endless path. The energy to make the interstitial, its binding to other defects, and zero-point motion are left out.", "The supercell has 56 atoms and repeats every 11.0 Å, with the crystal's lattice held. The interstitial is neutral, since the crystal is a metal.", "The potential's own figures, the hops' lengths and the size corrections come from structures that the learned potential PET-OMat relaxed and DFT didn't. The potential was trained on PBE.", "Each energy has its own size correction, for the strain between the defect and its periodic copies, which the potential finds in a cell of 224 atoms.", "PET-OMat takes no spins as input, and learned mostly from parallel ones.", "The search follows a limited number of forms and hops, and can miss a lower path.", "Fixed settings of the search for hops, unless a run says otherwise: BFGS relaxes the defect's forms to 0.015 eV/Å or for 150 steps, whichever comes first. Each hop is first relaxed halfway along, in up to 5 of the roomiest ways past the atoms in between. Only hops that may bear on a barrier, and a few more, get a band, by one of those ways. Another way gets one only if its middle lies below that band's top, so a lower way can be missed. A band starts with 5 to 9 images between its ends, and has springs of 1 eV/Å² and the improved tangent. FIRE moves it to 0.3 eV/Å or for 25 steps, and then, with its top image climbing and looser limits for the others, to 0.04 eV/Å or for 80 steps. A band that passes a resting place is split there. A top image that hasn't settled is then moved on its own, by BFGS. A hop is given up if its ends relax to other places, if over 0.12 eV/Å is left on its top image, or if an atom jumps over 2.2 Å between images. In a larger cell BFGS relaxes each form and saddle to 0.01 eV/Å or for 110 steps, with a saddle kept from moving along its unstable mode, or along its band if none is found. It counts as lost there if its fastest atom's distance to one of its 4 nearest neighbours changes by over 0.3 Å. Any band still running 120 minutes into the search is stopped, and so is any relaxation at 180 minutes.", "Fixed settings of the denser bands in PET-OMat: up to 12 hops that still have no saddle, and may decide the easiest path or the barrier that was asked for, get such bands from two starts, and keep the lower. Those have 7 to 35 images between their ends, whatever number the run has set, and springs of 5 eV/Å². FIRE moves them whole for up to 250 steps, and only then do their top images climb, by BFGS. They are given up 220 minutes into the search, and in this potential the search's other two limits on time are 180 minutes longer than usual.", "Fixed settings of DFT's correction of a hop: it takes up to 10 quasi-Newton steps, which start from the potential's force constants and move no atom over 0.2 Å. They end once the next is predicted to change the energy by under 0.02 eV, or 0.06 after the last that is allowed, and that change is added. A saddle whose first forces reach 0.15 eV/Å (rms) is also tested by a step off it, if any step is left.", "The remaining notes are on the crystal's structure and ground state.", "r²SCAN can give a metal moments that are too large, or that the real one lacks, and can choose the wrong order."], "structure": {"cell": {"a": 6.68, "c": 5.547}, "sites": [["Y", "2a", 0, 0, 0], ["Ti", "4d", 0, 0.5, 0.25], ["Ga", "8h", 0.3057, 0.3057, 0]], "relaxed_in": "r²SCAN", "starting_structure": "a measured one from the Crystallography Open Database"}, "values": {"barrier_eV": 0.17, "path_crosses_the_crystal": "along c", "hops_calculated_in_DFT": [{"between": "form B and form B", "atoms_move_by_Å": [1.28, 1.08, 1.08], "saddle_above_the_lowest_form_eV": 0.17}], "energy_above_the_lowest_form_eV": {"form A": 0.0, "form B": 0.07}, "neighbours_of_the_atom_that_moves_farthest": {"at_the_limiting_saddle": "2 Ga at 2.28 Å and 2 Ti at 2.48 Å", "nearest_other_atom_there": "Y at 2.82 Å"}, "size_correction_in_the_barrier_eV": -0.05, "by_the_learned_potential_alone": {"barrier_eV": 0.25, "energies_along_the_limiting_hop_without_size_correction_eV": [0.21, 0.23, 0.28, 0.3, 0.28, 0.24, 0.22], "limiting_hop_bows_by_Å": 0.0}}, "ground_state": {"method": "r²SCAN", "program": "dft", "energy_above_hull_meV_per_atom": 24, "magnetic_order": "antiferromagnetic"}, "notes_on_the_results": {"notes": ["As the potential relaxes it, without DFT, the interstitial can rest in several forms. Form A is at (0.00, 0.00, 0.31), with 4 Ga at 2.51 Å and 1 Y at 2.60 Å. Form B, which is 0.18 eV higher, is a pair of Ga atoms 2.29 Å apart, in place of one on a site of Ga.", "The supercell's net moment is 0.0 μB with the interstitial at rest, and 0.1 at the saddle. Each was started from one pattern of spins, and other states of the spins or orbitals, which weren't searched, could shift the barrier.", "On the potential's interstitial and saddle, r²SCAN found forces of 0.12 eV/Å (rms). Relaxing them in r²SCAN moved atoms by up to 0.11 Å. That took 1 step for the interstitial and 1 step for the saddle.", "Of 4 candidate hops, the potential has a finished band for 2. The search dropped 1 of the 4 beforehand, for lying over about 5 eV halfway or for sliding to another resting place. With no correction for the cell's size, it has the limiting hop's top at 0.30 eV. The lowest hop that this calculation left to the potential is one from form A to form B, in which 2 atoms move together, by 1.74 and 1.08 Å, with its top at 0.27 eV. Those with no finished band include one from form A to form A, of 2.16 Å along c, whose roughly relaxed middle lies at 1.06 eV.", "Joining hops into one network in all three directions takes 0.20 eV, by a calculation that rests partly on structures which only the potential relaxed.", "In the supercell the potential has 0.30 eV for the saddle that limits its own easiest path, and on the same structures, with no atom moved, a second potential, MACE-MPA-0, has 0.45 eV."]}, "run_times": {"this_property": ["The learned potential PET-OMat, relaxations and nudged elastic bands for an interstitial's hops, then single points of the smaller cell in MACE-MPA-0 (57 atoms, at least 2 paths, minima and saddles relaxed again with 225 atoms): 2.4 min on 16 vCPUs (AMD EPYC).", "The learned potential PET-OMat, finite-difference Hessian to precondition DFT's steps, 3 runs (57 atoms): 48 to 50 s each on 4 vCPUs (AMD EPYC), summing to 2.5 min.", "r²SCAN single point, 7 runs (57 atoms, 63 k-points, spin-polarised): 2.9 to 37 min each on 16 vCPUs (AMD EPYC), summing to 1.8 h.", "Together these used 30 vCPU-hours."]}}